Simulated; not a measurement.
{"step": "PF2O* → PFO* + F*", "face": "Mo(110)", "about": "Part of a network of reactions for the thermal atomic layer deposition of Mo on itself. The slab was cut from the crystal at rev-vdW-DF2's lattice (a = 3.149 Å), and is 6.7 Å thick, with its lowest 50% of atoms held. In rev-vdW-DF2's tests of this slab with Cl, CO and an adatom, a finer k-mesh than the energies' moved an energy of adsorption by up to 0.03 eV (1.5%), a wider cell (where the site was the same) by 0.02 eV (0.8%), and more held layers by 0.02 eV (0.9%), where the percentages are of those energies' mean size. ", "method": "Plane-wave PAW DFT in our DFT code. rev-vdW-DF2 made the structures and vibrations, from starts that learned potentials proposed, and r²SCAN+rVV10, optB88-vdW and RPBE are single points on those structures. optB88-vdW is close kin to rev-vdW-DF2, so their agreement shows little, and RPBE has no dispersion, so it binds large fragments too weakly. A star marks what is adsorbed. Each fragment is alone in its cell on a clean face, where a film that grows is crowded and rough. Energies are electronic, with no zero-point energy unless they say so. The slab is Mo64, with its lowest 32 atoms held, in a cell of 1.12 nm² by 22.5 Å, with a dipole correction. Its k-mesh is 2×2 shifted for structures and 3×3 for energies, which are extrapolated from a Gaussian smearing of 0.2 eV. Each energy had a search for lower electronic states. rev-vdW-DF2's also tested for a magnet, and the other methods have spin only where it found one. Wavenumbers are with the slab held still, so by the reduced mass the stretch of a bond to one of its atoms is too low, by up to about half where that atom is much the lighter. Reactants and products are each at their lowest found, and apart, from runs that aren't among those timed here. Atoms count as bonded within 1.22 times the sum of their covalent radii plus 0.1 Å, and hollows of different stacking aren't told apart.", "search": "The learned potential PET-MAD began 18 scans and 40 guesses with the bonds half made, and refined the lowest, which it also tried at 24 other places. Another learned potential climbed from 32 copies of the lowest tops. DFT tried 2 of the lowest paths, and a lower one may exist. Moves between sites and conformers are taken to be faster than the step. One calculator jumped between all these structures, which is the likely cause of any warning on its trajectory's energy.", "known_errors": ["Against 15 barriers of small molecules on Ru, Rh, Ir and NiAl, derived from measurements (three are those of functionals that match molecular beams, one of them RPBE), the mean absolute error was 0.41 eV (46% of the mean size) in rev-vdW-DF2, 0.50 (55%) in r²SCAN+rVV10, 0.35 (39%) in optB88-vdW and 0.16 (18%) in RPBE. On average rev-vdW-DF2 put the 7 from the gas 0.56 eV (77%) too low, the 5 splittings on the surface 0.29 eV (31%) too low and the 3 recombinations 0.28 eV (22%) too high. In rev-vdW-DF2, 29 differences between them of over 0.2 eV (0.87 on average) were 58% off, and 86% had the right sign. So rev-vdW-DF2 missed our pass mark (0.2 eV and 25%, with differences under 50% off and 85% right in sign). RPBE met it. Trends between faces are barely tested. No measured case had a halogen, a precursor or a large ligand, or was on Mo or a silicide.", "A random 162 steps were searched again on PET-MAD alone, about three times as hard and from another seed. In rev-vdW-DF2 its top was over 0.1 eV lower (about 14% of a typical barrier) in 24, and that much higher in 11. Only 10 of the lower ones were converged saddles that lead to the products, and those were at most 0.5 eV lower.", "As a test of the program alone, VASP made r²SCAN+rVV10 single points on the same structures for 1099 steps of smaller fragments without spin. Its barriers differed from our DFT code's by a mean 0.004 eV (0.6% of their mean size), and by at most 0.03."], "outcome": "The top is a saddle that was converged on DFT's forces, with a negative curvature along its mode. DFT relaxations from its two sides gave the structures before and after it. Those could stop at 0.05 eV/Å, so either may be a shelf and no true minimum.", "top_above_the_reactants_eV": {"rev-vdW-DF2": 0.45, "r²SCAN+rVV10": 0.52, "optB88-vdW": 0.44, "RPBE": 0.52, "range": "0.08 eV, 17% of their mean size (0.08 eV without RPBE)"}, "reaction_energy_eV": {"rev-vdW-DF2": -0.65, "r²SCAN+rVV10": -0.71, "optB88-vdW": -0.65, "RPBE": -0.5, "range": "0.21 eV, 33% of their mean size (0.06 eV without RPBE)", "signs": "agree"}, "rates": {"about": "By transition-state theory, at kT/h over the highest in free energy of the top and the two sides, with no tunnelling, diffusion or count of equivalent paths. Where two fragments meet, a constant is per site, and is to be multiplied by both coverages. The adsorbate's atoms vibrate harmonically on a rigid slab, with imaginary modes and those under 50 cm⁻¹ raised to that, which understates the entropy of what is loosely bound.", "°C": [200, 300, 400], "forward": {"rev-vdW-DF2_zero_point_change_to_the_top_eV": -0.05, "rev-vdW-DF2_prefactor_over_the_top_at_300_°C_per_s": "8.5e+12", "log10_rate_constant_per_s": {"rev-vdW-DF2": [8.6, 9.4, 10.0], "r²SCAN+rVV10": [7.8, 8.8, 9.4], "optB88-vdW": [8.7, 9.5, 10.1], "RPBE": [7.8, 8.7, 9.4], "range": [0.9, 0.8, 0.7], "range_without_RPBE": [0.9, 0.7, 0.7]}}, "backward": {"rev-vdW-DF2_zero_point_change_to_the_top_eV": 0.0, "rev-vdW-DF2_prefactor_over_the_top_at_300_°C_per_s": "7.6e+12", "log10_rate_constant_per_s": {"rev-vdW-DF2": [1.2, 3.3, 4.7], "r²SCAN+rVV10": [-0.2, 2.1, 3.7], "optB88-vdW": [1.3, 3.4, 4.8], "RPBE": [2.1, 4.0, 5.3], "range": [2.3, 1.9, 1.6], "range_without_RPBE": [1.5, 1.3, 1.1]}}}, "in_rev-vdW-DF2": {"apart": {"PF2O*": "O to 2 Mo; P to 3 Mo", "F*": "F to 3 Mo", "PFO*": "O to 2 Mo; P to 4 Mo"}, "along_the_path": {"before": {"eV_against_the_top_on_the_structures_mesh": -0.46, "parting_P2–F3_Å": 1.6, "bonded": "O to 2 Mo; P to 3 Mo"}, "top": {"eV_against_the_top_on_the_structures_mesh": 0.0, "parting_P2–F3_Å": 2.23, "bonded": "O to 2 Mo; P to 4 Mo; F to 1 Mo"}, "after": {"eV_against_the_top_on_the_structures_mesh": -1.08, "parting_P2–F3_Å": 3.53, "bonded": "O to 2 Mo; P to 4 Mo; F to 3 Mo"}}, "at_the_top": {"bonds_to_the_slab_Å": {"O1–Mo(s)": [2.23, 2.33], "P2–Mo(s)": [2.28, 2.82, 2.9, 3.11], "F3–Mo(s)": [2.06]}, "own_bonds_Å": {"O1–P2": 1.59, "P2–F3": 2.23, "P2–F4": 1.58}, "bader_charge_e": -1.22, "bader_charges_e": {"O1": -1.36, "P2": 1.6, "F3": -0.69, "F4": -0.78}, "work_function_eV": {"clean": 4.84, "with_it": 5.12}, "d_band_centre_of_the_bonded_atoms_when_clean_eV": -0.21, "largest_move_of_a_slab_atom_Å": 0.22, "wavenumbers_cm-1": "185i 74 101 127 171 201 240 286 415 467 804 866", "structure_Å": "O1 0.00 0.00 1.86; P2 1.42 0.71 1.93; F3 2.62 -1.15 2.19; F4 1.60 0.96 3.48; Mo(s) 0.38 -1.20 0.02; Mo(s) -0.61 1.40 0.10; Mo(s) 3.16 -1.21 0.21; Mo(s) 2.25 1.46 -0.05"}}, "run_times": ["a search for a fragment's poses with the learned potential PET-MAD (68 atoms): 321 s on 16 vCPUs (AMD EPYC).", "a search for a step's saddles with the learned potential PET-MAD (68 atoms): 393 s on 16 vCPUs (AMD EPYC).", "rev-vdW-DF2 search for a saddle and its ends in our DFT code, with the learned potential PET-MAD choosing the steps (68 atoms): 516 s on 16 vCPUs (AMD EPYC).", "rev-vdW-DF2 relaxation of a slab in our DFT code (64 atoms): 29 s on 16 vCPUs (AMD EPYC).", "rev-vdW-DF2 single point on a slab in our DFT code, with a search for lower electronic states, 3 runs (64 to 68 atoms): 19 to 354 s each on 16 vCPUs (AMD EPYC).", "r²SCAN+rVV10 single point on a slab in our DFT code, with a search for lower electronic states, 2 runs (64 to 68 atoms): 123 to 223 s each on 16 vCPUs (AMD EPYC).", "optB88-vdW single point on a slab in our DFT code, with a search for lower electronic states, 2 runs (64 to 68 atoms): 37 to 62 s each on 16 vCPUs (AMD EPYC).", "RPBE single point on a slab in our DFT code, with a search for lower electronic states, 2 runs (64 to 68 atoms): 32 to 51 s each on 16 vCPUs (AMD EPYC).", "searches for saddles and their ends with a learned potential, and not DFT (68 atoms): 18 s on one shared H100.", "rev-vdW-DF2 force constants of an adsorbate by finite differences in our DFT code (68 atoms): 436 s on 16 vCPUs (AMD EPYC)."]}